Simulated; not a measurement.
{"formula": "PrAl3Br12", "space_group": "P3_121", "property": "point defect", "of": {"defect": "Br vacancy", "site": ["Br", "6c", 0.116, 0.417, 0.9798]}, "method": {"name": "r²SCAN+rVV10 supercell at one k-point, searched from several starting structures in PBEsol, corrected for its size, and set against HSE06's band edges", "program": "VASP 6.6.1, with our DFT code for the band edges and the permittivity, and pydefect 0.10.1 for the correction", "known_error": "Seven anion vacancies' levels were 0.6 eV from measured ones on average; formation energies were 0.5 eV off for Schottky and Frenkel pairs, nearly all in halides, and a like calculation of neutral oxygen vacancies was 0.8 eV off."}, "notes": ["Only the nearest neighbours are listed, so longer bonds may be left out.", "The remaining notes are on the crystal's structure and ground state.", "Pr is calculated as trivalent, with its 4f electrons held in the core, so their moment and levels are left out. Its PAW file is pslibrary's, regenerated with an added f projector that was set by agreement with VASP.", "The gap in r²SCAN+rVV10 is usually too narrow, but the 4f levels that are left out, above all Pr's and Tb's, can really lie inside a wide gap, and make the real one narrower still."], "caution": "Some of these results are doubtful; see the notes after them.", "values": {"stable_charges": null, "transition_levels": null, "formation_energy_with_fermi_level_at_valence_band_top_eV": null, "formation_energy_with_fermi_level_in_mid_gap_eV": null}, "structure": {"cell": {"a": 10.29, "c": 18.38}, "sites": [["Pr", "3a", 0.2744, 0, "1/3"], ["Al", "3b", 0.8938, 0, "5/6"], ["Al", "6c", 0.3114, 0.6807, 0.6086], ["Br", "6c", 0.0309, 0.7829, 0.0637], ["Br", "6c", 0.0755, 0.8744, 0.4709], ["Br", "6c", 0.0793, 0.5065, 0.5526], ["Br", "6c", 0.116, 0.417, 0.9798], ["Br", "6c", 0.2131, 0.4968, 0.2027], ["Br", "6c", 0.2372, 0.6998, 0.3777]], "relaxed_in": "r²SCAN+rVV10", "starting_structure": "a calculated one from the Materials Project"}, "ground_state": {"method": "r²SCAN+rVV10", "program": "our DFT code", "energy_above_hull_meV_per_atom": 12, "magnetic_order_without_4f_moments": "none"}, "notes_on_the_results": {"notes": ["Charges from +1 to −1 were calculated, in a supercell of 48 atoms whose images lie 10.3 Å apart. There, at one mean-value k-point, away from Γ, VASP relaxed eight defect structures with PBEsol, and then, with r²SCAN+rVV10, the best at each charge that the defect held. A relaxation stops, often at its first step in the second functional, once it is predicted to gain under 4 meV more in the first or 8 meV in the second, and that gain is counted. One that runs out of steps may have up to 50 meV left. The size correction (after Kumagai and Oba) uses a static permittivity taken as 4.2 to 4.4 by axis. In our DFT code's perturbation theory with r²SCAN a polar vibration is too near zero in frequency to fix the permittivity, and that vibration is taken as real and very soft. Of two sites it is on the one that is lowest at a charge of +1, by 0.35 eV in PBEsol. Its other charges were started only there, and on another site its levels may differ. Of the six sites that Br has, only three were calculated.", "The band edges are HSE06's, by our DFT code, 4.6 eV apart. Aligned by the mean electrostatic potential, HSE06's valence-band top lies 0.49 eV below r²SCAN+rVV10's, and its conduction-band bottom 0.30 eV above r²SCAN+rVV10's, whose gap is 3.82 eV with the supercell's settings. The 4f electrons of Pr are held in the core, so any band edge, level or trapping that they would bring is left out. Unless it is said below, a deep level stays put while those edges move, so its depth changes by that edge's shift.", "The defect's levels aren't settled, since at a charge of −1 the whole cell rearranged. Started from the same rearrangement, the perfect supercell gains nothing that matters in PBEsol, so the rearrangement is the defect's own, and reaches too far for this cell.", "The study goes on without counting those runs of the defect, so none of the numbers below is settled. As the Fermi level rises through the gap, the defect's charge goes from +1 to 0, then −1. (+1/0) lies 3.01 eV above the valence-band top and 1.60 eV below the conduction-band bottom. (0/−1) lies 3.88 eV above the valence-band top and 0.74 eV below the conduction-band bottom. A missing state could only deepen the donor level.", "At a charge of +1, one Al atom nearby moves 1.8 Å away from the site, and then has 4 Br at 2.20 to 2.54 Å. At a charge of 0, with one unpaired electron and 56% of the atoms' spin on one Al, one Br atom nearby moves 1.6 Å, to lie between two empty sites, and then has 1 Al at 2.29 Å, while one other Br atom moves 0.9 Å. At a charge of −1, its nearest Al (at first 2.26 Å away) moves about 0.65 Å inwards.", "Formation energy, not settled: 0.90 eV with the Fermi level in mid-gap (−1.41 eV at the valence-band top and 0.86 eV at the conduction-band bottom), under the conditions of growth that favour the defect most, with a chemical potential, counted from the element at 0 K, of −1.66 eV for Br, in equilibrium with elemental Al and solid AlBr₃ (structure by analogy). Under the conditions that favour it least, it costs 0.58 eV more. Where the energy is below zero, the defect would form until it had moved the Fermi level. These energies put the crystal 12 meV per atom above its competing phases of other formulas, which is within the functional's error, so it is taken as level with them, which narrows the chemical potentials' range or fixes them.", "At a charge of 0 the defect can capture a hole from the valence-band top, which frees 3.01 eV. Its luminescence isn't settled, since its levels aren't, so these numbers are only for information. The atoms then rearrange, by 27.2 amu^½ Å in mass-weighted distance, and give 1.70 eV to phonons, so the emission peaks at 1.31 eV. Of that relaxation, 0.15 eV is the correction for the cell's size, mostly for the ions' polarisation beyond it. The motion and its forces are only those within the cell. An atom moves by 1.5 Å or more, so that distance is too long if a like site lies nearer. By the forces that set off that motion, the phonons' mean energy is 21 meV, and so the Huang–Rhys factor is 83. That makes the band 0.44 eV wide at half its height in the cold, and 0.72 eV at 300 K. The two states' parabolas cross 0.25 eV up, which is the classical barrier to capture without light. Any error in HSE06's gap passes into these energies.", "At a charge of −1 at least one starting structure didn't settle, or rearranged the whole cell, and is left out. It didn't settle on every site, so a lower one may have been missed.", "These further numbers aren't settled. Another state at a charge of −1 isn't counted, since the whole cell rearranged. If it is counted, then by r²SCAN+rVV10's own states, at +1, 0 and −1, (0/−1) lies 1.11 eV below the conduction-band bottom."]}, "run_times": {"this_property": ["Our DFT code, r²SCAN single point (48 atoms, 9 k-points): 52 s on 4 vCPUs (Intel Xeon).", "Our DFT code, r²SCAN single point (48 atoms, 36 k-points): 33 s on 16 vCPUs (Intel Xeon).", "Our DFT code, r²SCAN single point with band energies, 3 runs (48 atoms): from 16 s (18 k-points, bands at 4 k-points) to 82 s (9 k-points, bands at 17 k-points) on 16 vCPUs, summing to 2.5 min.", "Our DFT code, HSE06 single point with band energies (48 atoms, 4 k-points, bands at 1 k-point): 4.3 min on 32 vCPUs (Intel Xeon).", "Our DFT code, r²SCAN DFPT Γ-point phonons, permittivity and Born charges with their ground state (48 atoms, 9 k-points, 16-point k-mesh for the field's response in a reduced basis): 18 min on 32 vCPUs (AMD EPYC).", "pydefect, finite-size charge corrections, 10 runs: 2 s each on 4 vCPUs, summing to 20 s.", "Its runs, timed or not, include those on the perfect crystal, and any on an element, but not those behind its hull of competing phases."]}}